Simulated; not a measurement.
{"formula": "La2Nb2O5Se2", "space_group": "I4/mmm", "property": "magnetic moments under pressure", "method": {"name": "r²SCAN, from cells of slightly less and more volume with the shape and atoms relaxed, at 0 K", "program": "dft", "known_error": "In our tests of r²SCAN on three strongly magnetic metals, the net moment's fall with pressure was within 12% of the measured one in two of them, but three times too small in YFe₂, and in 29 crystals whose d ln m/d ln V was 1 or more, another meta-GGA found no magnetic order in half, and typically differed by a factor of two in the rest."}, "notes": ["The remaining notes are on the crystal's structure and ground state.", "Without a U, r²SCAN can turn an insulating oxide or halide with moments into a metal.", "r²SCAN can give a metal moments that are too large, or that the real one lacks, and can choose the wrong order."], "caution": "The crystal's structure or ground state is in some doubt; see the notes after the results.", "structure": {"cell": {"a": 4.095, "c": 23.597}, "sites": [["La", "4e", 0, 0, 0.3416], ["Nb", "4e", 0, 0, 0.0799], ["O", "2a", 0, 0, 0], ["O", "8g", 0, 0.5, 0.0922], ["Se", "4e", 0, 0, 0.2013]], "relaxed_in": "r²SCAN", "starting_structure": "a calculated one from the Alexandria database"}, "values": {"log_moment_slope_with_log_volume": 0.28, "hydrostatic_bulk_modulus_GPa": 103}, "ground_state": {"method": "r²SCAN", "program": "dft", "energy_above_hull_meV_per_atom": 94, "magnetic_order": "ferromagnetic", "kind_of_order_is_decided_in_this_method": false}, "notes_on_the_results": {"notes": ["With 2% less and more volume (steps of 0.02 in ln V), and the shape and atoms relaxed, in the same magnetic order, the pressure changes by +2.29 and −1.85 GPa, which is a bulk modulus of 103 GPa. Each 1% of volume changes a by 0.19% and c by 0.61%.", "The integral of the spin density's size, which is 0.15 μB per atom, changes by −0.54% when squeezed and by +0.57% when stretched, so d ln m/d ln V is 0.28. The net moment changes by 0.000 and +0.002 μB per formula unit.", "The remaining notes are on the crystal's structure and ground state.", "The magnetic order is undecided, since the lowest states are too close to rank with confidence."]}, "run_times": {"this_property": ["r²SCAN relaxation in a fixed cell, 7 runs (11 atoms, 576 k-points, spin-polarised): from 31 s (3 steps) to 50 s (6 steps) on 16 vCPUs (Intel Xeon), summing to 4.6 min."]}}